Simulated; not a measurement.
{"formula": "BaThV2O8", "space_group": "P-3m1", "property": "refractive index and optical absorption", "method": {"name": "r²SCAN by independent particles, moved to HSE06's gap, without excitons, local fields, phonons or spin–orbit coupling", "program": "dft", "known_error": "In our tests on 54 crystals with direct gaps over 1.2 eV, it missed the refractive index measured below the gap by 3% on average, while Abbe numbers were about a quarter too high, and absorption near the edge was often only half the measured."}, "notes": ["The onsets share the error of HSE06's gap. In our tests on 35 oxides of early transition metals to which it gave over 4 eV, HSE06's gap was always wider than the measured one, mostly an edge of absorption, by 1.0 eV on average.", "The remaining notes are on the crystal's structure and ground state.", "In our tests on thirteen oxides of pentavalent V, the gap in r²SCAN was from 13% narrower than the measured one to 30% wider, and more often wider."], "caution": "The crystal's structure or ground state is in some doubt; see the notes after the results.", "values": {"refractive_index_at_long_wavelengths": 1.87, "electronic_permittivity": 3.5, "refractive_index_at_589_nm": 1.91, "refractive_index_at_589_nm_by_polarisation": {"across c": 1.89, "along c": 1.97}, "birefringence_at_long_wavelengths": 0.081, "birefringence_at_589_nm": 0.081, "abbe_number": 28, "onset_of_direct_absorption_at_1_per_μm_eV": 5.22, "onset_above_band_gap_eV": 0.06, "onset_of_direct_absorption_at_10_per_μm_eV": 5.33, "direct_absorption_at_589_nm_per_μm": 0, "efficiency_of_an_ideal_solar_cell_0.5_μm_thick_by_direct_absorption_percent": 0.0}, "structure": {"cell": {"a": 5.767, "c": 7.666}, "sites": [["Ba", "1a", 0, 0, 0], ["Th", "1b", 0, 0, 0.5], ["V", "2d", "1/3", "2/3", 0.2241], ["O", "2d", "1/3", "2/3", 0.0104], ["O", "6i", 0.1692, 0.8308, 0.2973]], "relaxed_in": "r²SCAN", "starting_structure": "a calculated one from the Alexandria database"}, "ground_state": {"method": "r²SCAN", "program": "dft", "energy_above_hull_meV_per_atom": 56, "magnetic_order": "none"}, "notes_on_the_results": {"notes": ["Every transition is moved up by 1.15 eV, which makes the least direct gap 5.16 eV, as in HSE06. That is also its band gap.", "The transition across r²SCAN's least direct gap, at Γ, is forbidden or nearly so: its Kane energy 2|p|²/m is under 0.01 eV. The first transition at that point whose mean Kane energy is 1 eV or more lies 0.07 eV higher.", "The polarisations' onsets lie close together: their spread, from where one reaches 1 per μm to where all do, is 0.01 eV.", "Up to 12 eV, the mean ε₂, smoothed by 0.1 eV, has peaks of 4.9 at 5.7 eV, 5.1 at 6.9 eV, 4.8 at 8.3 eV and 4.5 at 9.2 eV.", "The remaining notes are on the crystal's structure and ground state.", "The crystal lies 56 meV per atom above another structure of this formula, one built by analogy with a form of BaThP₂O₈, in space group C2/c."]}, "run_times": {"this_property": ["HSE06 single point with band energies (12 atoms, 36 k-points, bands at 3 k-points): 22 s on 16 vCPUs (AMD EPYC).", "r²SCAN single point with independent-particle optics (12 atoms, 100 k-points, 119 bands, k·p interpolation between the k-points): 75 s on 4 vCPUs (Intel Xeon).", "r²SCAN single point with independent-particle optics (12 atoms, 100 k-points, 1 k-point for the optics, 51 empty bands): 23 s on 4 vCPUs (Intel Xeon).", "Together these used 12 vCPU-minutes."]}}